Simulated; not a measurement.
{"formula": "Cu2VSe4", "space_group": "P-42m", "property": "orbital make-up of the electronic states", "method": {"name": "r²SCAN+rVV10, with Löwdin's projections of the states", "program": "our DFT code", "known_error": "In our tests on 61 crystals, our DFT code and VASP agreed within 0.05 eV on a centre and 1 point on a share nine times in ten, but another choice of orbitals often changes a share by 10 to 60% of itself, and typically moves a centre by 0.1 eV, or by 0.3 for an early metal's d and 0.7 for a metal's p."}, "notes": ["Our DFT code projects the states on free atoms' orbitals, made orthogonal by Löwdin's method, and our own script averages over energy, so counts and shares are approximate.", "A shell's centre is the mean energy of the middle 80% of its filled states, over all its element's atoms, and its marks are the means around their 10% and 90% points. Its count includes its share of the bonds, so a formally empty shell has one too.", "Energies are from the Fermi level, and states are counted down to −12 eV, or −17 for V 3d and Se 4p. A shell may have gaps between its marks, so its centre is a mean and needn't be a level. Weight in a distant band can pull a mark far out, and the centre too.", "Densities of states are of both spins, and are converged to about 5%, except beside narrow peaks and in dips. Those at the Fermi level are averaged over about 0.1 eV, so beside a steep edge they take in its tail.", "The rest of the states lies in shells that aren't named, such as most elements' outer s, or in no orbital, as between the atoms. Most metals' empty p shells aren't projected on, so their neighbours' counts and shares take in part of that weight.", "These states are calculated without spin–orbit coupling, which would split Se 4p."], "structure": {"cell": {"a": 5.505, "c": 5.314}, "sites": [["Cu", "2e", 0.5, 0, 0], ["V", "1a", 0, 0, 0], ["Se", "4n", 0.2374, 0.2374, 0.2568]], "relaxed_in": "r²SCAN+rVV10", "starting_structure": "a calculated one from the Alexandria database"}, "values": {"filled_shells": {"Cu 3d": {"electrons_per_atom": 9.6, "centre_eV": -2.55, "lower_mark_eV": -3.8, "upper_mark_eV": -1.1}, "V 3d": {"electrons_per_atom": 3.9, "centre_eV": -2.2, "lower_mark_eV": -5.5, "upper_mark_eV": -0.8}, "Se 4p": {"electrons_per_atom": 4.5, "centre_eV": -2.71, "lower_mark_eV": -4.6, "upper_mark_eV": -0.5}}, "states_at_the_fermi_level_per_eV_per_atom": 0.77, "mean_states_per_eV_per_atom_in_ranges_from_the_fermi_level": {"−1.5 to 0 eV": 0.81, "−0.3 to 0 eV": 0.97, "0 to 0.3 eV": 0.44, "0 to 1.5 eV": 0.11}, "shares_at_the_fermi_level_percent": {"Se 4p": 67, "Cu 3d": 24, "V 3d": 6, "the rest": 2}, "states_at_the_fermi_level_per_eV_per_atom_of_its_element": {"Cu 3d": 0.64, "V 3d": 0.35, "Se 4p": 0.9}}, "ground_state": {"method": "r²SCAN+rVV10", "program": "our DFT code", "energy_above_hull_meV_per_atom": 81, "magnetic_order": "none"}, "notes_on_the_results": {"notes": ["Within 1.5 eV of the Fermi level the density of states, per eV and atom and averaged over about 0.1 eV, is highest (1.67) at the lower end of that range. Unaveraged, it is under 0.002, as in a gap or a very light band, from about +0.43 to +1.38 eV."]}, "run_times": {"this_property": ["Our DFT code, r²SCAN+rVV10 single point with density of states (7 atoms, 7×7×7 k-mesh, 1,872-point k-mesh for the density of states): 26 s on 16 vCPUs (AMD EPYC)."]}}